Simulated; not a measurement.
{"formula": "NbAs0.5P0.5", "space_group": "I4_1md", "property": "random alloy", "of": {"alloy": "NbAs1-xPx", "x": 0.5}, "method": {"name": "r²SCAN on a special quasirandom cell of 60 atoms, at 0 K and without the entropy of mixing", "program": "The DFT code, and icet 4.0 for the arrangement", "known_error": "We have no test on such alloys, and in our tests on six alloys of two metals, the mixing energy missed the measured or fitted one by 17 meV per atom on average, and by 48 in Cu–Au."}, "notes": ["Neither end member was found to have moments, and the cell was calculated without spin.", "The distances are means over each shared site's 6 nearest atoms.", "Our list of phases has no other structure of this formula, so none was compared."], "structure": {"cell": {"a": 3.399, "c": 11.609}, "sites": [["Nb", "4a", 0, 0, 0], [{"As": 0.5, "P": 0.5}, "4a", 0, 0, 0.4174]], "relaxed_in": "r²SCAN", "starting_structure": "one between the relaxed NbAs and NbP, both begun in the structure of NbAs, which is a measured one from the Crystallography Open Database"}, "values": {"mixing_energy_meV_per_atom": 9.9, "interaction_parameter_eV_per_shared_site": 0.079, "formation_energy_eV_per_atom": -0.94, "density_g_per_cm3": 7.22, "volume_Å3_per_atom": 16.77, "volume_above_vegards_law_percent": 0.0, "mean_nearest_neighbour_distances_Å": {"Nb–As": 2.61, "Nb–P": 2.56}}, "ground_state": {"method": "r²SCAN", "program": "dft", "energy_above_hull_meV_per_atom": 10}, "notes_on_the_results": {"notes": ["The mixing energy takes the end members on the cell's own k-points, and would be 9.7 meV per atom with them on their usual meshes. In our tests on small cells of metals, the k-points left errors of up to 4 meV per atom in the mixing energy.", "The structure is the supercell's average, in NbAs's symmetry, and the atoms lie up to 0.08 Å from its sites. A learned potential took the relaxation's first steps, and DFT finished it.", "The formation energy is relative to bcc Nb, black P (measured enthalpies start from red P or else from white P, which lies higher) and black As (not its usual form)."]}, "run_times": {"this_property": ["r²SCAN single point, 8 runs (4 atoms): from 4 s (512 k-points, light settings) to 32 s (512 k-points, spin-polarised, light settings) on 4 vCPUs, summing to 93 s.", "r²SCAN single point, 3 runs: from 14 s (4 atoms, 1,800 k-points) to 15 min (60 atoms, 120 k-points) on 16 vCPUs (Intel Xeon), summing to 16 min.", "r²SCAN relaxation, 4 runs (4 atoms): from 11 s (243 k-points, 5 steps) to 27 s (576 k-points, 4 steps) on 4 vCPUs, summing to 69 s.", "r²SCAN relaxation, 3 runs: from 9 s (4 atoms, 3,200 k-points, 4 steps) to 12 min (60 atoms, 48 k-points, 4 steps) on 16 vCPUs, summing to 12 min.", "r²SCAN single point with band energies, 6 runs (4 atoms, 800 k-points): from 4 s (bands at 29 k-points) to 17 s (bands at 283 k-points) on 4 vCPUs, summing to 47 s.", "r²SCAN single point with band energies, 2 runs (4 atoms, 800 k-points): 8 s (bands at 940 k-points) and 14 s (bands at 849 k-points) on 16 vCPUs.", "The learned potential PET-MAD, first guess at the structure, which DFT may not use (4 atoms): 13 s on 4 vCPUs (AMD EPYC).", "The learned potential PET-MAD, relaxations of the shaken end members, with the choice of their supercell, 2 runs: 32 s (60 atoms) and 62 s (120 atoms) on 4 vCPUs (AMD EPYC).", "HSE06 single point with band energies, 2 runs (4 atoms, 243 k-points, bands at 4 k-points): 18 to 31 s each on 16 vCPUs (AMD EPYC).", "icet and the learned potential PET-MAD, search for a special quasirandom structure, and its relaxation to start DFT from (60 atoms): 29 s on 4 vCPUs (AMD EPYC).", "Together these used 8.2 vCPU-hours.", "Its runs, timed or not, include those on its pure end members."]}}